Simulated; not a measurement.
{"formula": "C6H4FeN3O4S", "space_group": "P-1", "property": "magnetocrystalline anisotropy and orbital moments", "method": {"name": "r²SCAN with spin–orbit coupling, in the projected form, by second variation", "program": "dft", "known_error": "Our tests hardly cover such a crystal, and so don't give its error. r²SCAN has no unique form for spins that can tilt. On 60 random magnets with small cells, in the DFT code but with older PAW data and coarser k-meshes, the spin–orbit part in its multicollinear form, which we trust less, differed from the projected form's by a median of 21%, and had the other sign for 6. In the projected form, second variation came within 10% of self-consistent runs for 56 of the 58 of those that had both."}, "notes": ["The anisotropy is for 0 K, and includes the dipolar energy. We haven't tested the orbital moments against measurements.", "An element's sites are numbered as they come in the structure.", "The remaining notes are on the crystal's structure and ground state.", "Without a U, the gap in r²SCAN+rVV10 of a compound with moments on an open d shell can be several times too narrow.", "r²SCAN+rVV10 can choose the wrong magnetic order, or give one to a crystal that really has none."], "caution": "Some of these results are doubtful; see the notes after them.", "structure": {"cell": {"a": 6.471, "b": 8.079, "c": 9.381, "alpha": 74.91, "beta": 72.03, "gamma": 78.02}, "sites": [["Fe", "2i", 0.0795, 0.1519, 0.471], ["C", "2i", 0.2475, 0.2967, 0.8864], ["C", "2i", 0.2645, 0.1262, 0.8757], ["C", "2i", 0.3439, 0.8879, 0.2312], ["C", "2i", 0.3556, 0.719, 0.2168], ["C", "2i", 0.4397, 0.37, 0.84], ["C", "2i", 0.4664, 0.0334, 0.8176], ["O", "2i", 0.1733, 0.5227, 0.5782], ["O", "2i", 0.2484, 0.6381, 0.8753], ["O", "2i", 0.3988, 0.3991, 0.1648], ["O", "2i", 0.4962, 0.2102, 0.4596], ["N", "2i", 0.083, 0.6638, 0.5601], ["N", "2i", 0.331, 0.1667, 0.4694], ["N", "2i", 0.4284, 0.5485, 0.8508], ["H", "2i", 0.0915, 0.3703, 0.9313], ["H", "2i", 0.1186, 0.064, 0.9117], ["H", "2i", 0.2107, 0.6558, 0.2506], ["H", "2i", 0.4764, 0.8998, 0.8116], ["S", "2i", 0.0807, 0.0047, 0.299]], "relaxed_in": "r²SCAN+rVV10", "starting_structure": "a measured one from the Crystallography Open Database"}, "values": {"anisotropy_constant_MJ_per_m3": 0.039, "anisotropy_energy_meV_per_magnetic_atom": 0.054, "easy_axis": "[−0.56 0.02 1]", "hard_axis": "[1 0.27 0.01]", "direction_is_clear_of_the_known_error": null, "orbital_moments_μB": {"spins along [−0.56 0.02 1]": {"Fe": 0.011}, "spins along [−0.52 1 −0.22]": {"Fe": 0.017}}}, "ground_state": {"method": "r²SCAN+rVV10", "program": "dft", "energy_above_hull_meV_per_atom": 565, "magnetic_order": "antiferromagnetic"}, "notes_on_the_results": {"notes": ["In the calculated order, spins are opposed in all of the Fe–Fe pairs at 2.72 Å. The real crystal's pattern can be another.", "These values may be far off, even in sign, since it is an insulator whose Fe has 3 of one spin's d orbitals, and none of the other's, over 80% full, but doesn't lie in an octahedron of anions.", "Spin–orbit coupling is added to the collinear state by second variation. In r²SCAN the spin moments within atomic spheres are Fe ±1.28, O1 ±0.12, O4 ±0.12, N1 ±0.11, N2 ±0.11 μB. Without spin–orbit coupling, and on a rough k-mesh, the gap is about 1.6 eV.", "The easiest direction comes out as [−0.56 0.02 1]. Spins along [−0.52 1 −0.22] cost 0.054 meV per magnetic atom more, and along [1 0.27 0.01], the hardest, 0.067. The barrier between the first two is K = 0.0388 MJ/m³. In our tests on insulators semilocal functionals have missed by as much as this K, so which direction is easiest is in some doubt.", "In meV per magnetic atom, the energy along [−0.52 1 −0.22] less that along [−0.56 0.02 1] is made of +0.044 from spin–orbit coupling in second variation and +0.010 from the dipolar fields between the atoms (without a sample's shape). Half the change in each element's spin–orbit energy is Fe +0.055, C +0.000, O +0.002, N +0.002, H +0.000, S −0.014. That splits what two elements cause together equally between them, and would add up to the first part if second order were exact.", "Orbital moments are means over a site's atoms, projected on orthogonalised (Löwdin) atomic orbitals, in second variation, and positive where parallel to the atom's spin.", "The dipolar part is summed over the spin density of the run without spin–orbit coupling. It leaves out each atom's field on itself, taking an atom to be all the points that lie nearest to it. With touching spheres as the atoms, it would be +0.018 meV per magnetic atom, in place of +0.010.", "In its projected form, r²SCAN sees the spin density only along the direction that is being tested, so a tilt of the spins away from that direction has no exchange field.", "The finest k-mesh has 192 points, with a smearing of 0.05 eV. The directions are compared by their free energies at that smearing. The PAW data and the cutoff, of 594 eV, are the defaults of the DFT code.", "The remaining notes are on the crystal's structure and ground state.", "Its volume ends 6% smaller than in the measured structure from which it began. The calculation leaves out thermal and zero-point expansion."]}, "run_times": {"this_property": ["r²SCAN single point (38 atoms, 24 k-points, spin-polarised): 80 s on 4 vCPUs (Intel Xeon).", "NumPy and SciPy, dipolar sum over the spin density: 54 s on 4 vCPUs (Intel Xeon).", "r²SCAN single point with force-theorem magnetic anisotropy, continued from the converged state, 2 runs (38 atoms, 24 k-points, spin-polarised): 3.0 min and 9.3 min (192-point k-mesh for the non-self-consistent bands) on 4 vCPUs (Intel Xeon).", "Together these used 58 vCPU-minutes."]}}